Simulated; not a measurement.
{"formula": "LaCu2", "space_group": "P6/mmm", "property": "orbital make-up of the electronic states", "method": {"name": "r²SCAN, with Löwdin's projections of the states", "program": "our DFT code", "known_error": "In our tests on 61 crystals, our DFT code and VASP agreed within 0.05 eV on a centre and 1 point on a share nine times in ten, but another choice of orbitals often changes a share by 10 to 60% of itself, and typically moves a centre by 0.1 eV, or by 0.3 for an early metal's d and 0.7 for a metal's p."}, "notes": ["Our DFT code projects the states on free atoms' orbitals, made orthogonal by Löwdin's method, and our own script averages over energy, so counts and shares are approximate.", "A shell's centre is the mean energy of the middle 80% of its filled states, over all its element's atoms, and its marks are the means around their 10% and 90% points. Its count includes its share of the bonds, so a formally empty shell has one too.", "Energies are from the Fermi level, and states are counted down to −12 eV, or −17 for La 5d. A shell may have gaps between its marks, so its centre is a mean and needn't be a level. Weight in a distant band can pull a mark far out, and the centre too.", "Densities of states are of both spins, and are converged to about 5%, except beside narrow peaks and in dips. Those at the Fermi level are averaged over about 0.1 eV, so beside a steep edge they take in its tail.", "The rest of the states lies in shells that aren't named, such as most elements' outer s, or in no orbital, as between the atoms. Most metals' empty p shells aren't projected on, so their neighbours' counts and shares take in part of that weight.", "The d shell of La is wide enough to take in part of the neighbours' states, so its weight in the filled states and at the Fermi level can be too high.", "The f shell of La is empty in the free atom, so its count is mixed in from other states, and its weight in the filled states and at the Fermi level depends much on the projection."], "values": {"filled_shells": {"La 5d": {"electrons_per_atom": 2.4, "centre_eV": -2.25, "lower_mark_eV": -4.7, "upper_mark_eV": -0.2}, "La 4f": {"electrons_per_atom": 0.2, "centre_eV": -1.89, "lower_mark_eV": -3.9, "upper_mark_eV": -0.1}, "Cu 3d": {"electrons_per_atom": 9.7, "centre_eV": -3.19, "lower_mark_eV": -3.9, "upper_mark_eV": -2.4}}, "states_at_the_fermi_level_per_eV_per_atom": 0.58, "mean_states_per_eV_per_atom_in_ranges_from_the_fermi_level": {"−1.5 to 0 eV": 0.46, "−0.3 to 0 eV": 0.69, "0 to 0.3 eV": 0.55, "0 to 1.5 eV": 0.94}, "shares_at_the_fermi_level_percent": {"La 5d": 55, "Cu 3d": 7, "La 4f": 7, "the rest": 32}, "states_at_the_fermi_level_per_eV_per_atom_of_its_element": {"La 5d": 0.95, "La 4f": 0.11, "Cu 3d": 0.063}}, "structure": {"cell": {"a": 4.297, "c": 3.872}, "sites": [["La", "1a", 0, 0, 0], ["Cu", "2d", "1/3", "2/3", 0.5]], "relaxed_in": "r²SCAN", "starting_structure": "a measured one from the Crystallography Open Database"}, "ground_state": {"method": "r²SCAN", "program": "our DFT code", "energy_above_hull_meV_per_atom": 0, "magnetic_order": "none"}, "notes_on_the_results": {"notes": ["Within 1.5 eV of the Fermi level the density of states, per eV and atom and averaged over about 0.1 eV, is highest (1.72) at +0.90 eV. It stays above half of that from +0.53 to +1.18 eV. Within 1.5 eV of the Fermi level it is lowest (0.24) at −0.75 eV."]}, "run_times": {"this_property": ["Our DFT code, r²SCAN single point with density of states (3 atoms, 900 k-points, 5,508-point k-mesh for the density of states): 7 s on 4 vCPUs (AMD EPYC)."]}}